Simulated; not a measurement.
{"formula": "ZrTi3Sb2P2", "space_group": "P3m1", "property": "optical response and colour of a metal", "method": {"name": "r²SCAN", "program": "dft", "known_error": "In our tests on 21 metals, its reflectance near 633 nm missed the measured one by 4 percentage points in the median, but by 19 to 28 in copper, TiN and AuAl₂, and in an earlier test by 38 in VN."}, "notes": ["The spectrum is that of independent particles, without local fields or spin–orbit coupling. The free electrons' damping isn't calculated, but taken as 0.1 eV. The transitions between bands are smeared by 0.1 eV, and their lifetimes, which would smooth peaks and dips, are left out.", "A reflectance is a flat surface's at normal incidence, and the colour is that of its mirror reflection in daylight. They and ε are means over polarisations. The film is free-standing and has that mean ε, and the sunlight is AM1.5G. The sphere is far smaller than the wavelength, and a value for a range is a mean over photon energy. The dip is the lowest clear local minimum from 390 to 750 nm, and its place is only rough.", "The lowest plasmon is taken as the first energy at which ε₁ rises through zero with an ε₂ under 2, or under 5 if that zero is sharp. The strongest peak of energy loss can lie far higher. Over 8 eV ε₁ often grazes zero, so the plasmon can be many eV wide, and another zero could have counted. Its energy hasn't been tested against measurement."], "values": {"unscreened_plasma_energy_of_free_electrons_eV": 2.22, "least_unscreened_plasma_energy_over_polarisations_eV": 2.0, "polarisation_of_plasmon_and_onset": "across c", "lowest_plasmon_eV": 18.47, "interband_onset_eV": null, "reflectance_percent": {"450 nm": 48, "550 nm": 45, "633 nm": 47, "650 nm": 48}, "permittivity_at_633_nm": {"ε1": 5.0, "ε2": 16}, "dip_in_reflectance": {"wavelength_nm": 530, "reflectance_percent": 45}, "interband_ε2": {"0.5 eV": 57, "0.75 eV": 43, "1 eV": 35, "1.25 eV": 26, "1.5 eV": 21, "2 eV": 16, "3 eV": 20, "5 eV": 8.2}, "colour_CIELAB": {"L*": 73, "a*": 3, "b*": -2, "C*": 3}, "sunlight_absorbed_by_an_opaque_piece_percent": 48, "daylight_through_a_10_nm_film_percent": 28, "width_of_hyperbolic_range_eV": 0.0, "absorption_of_a_small_sphere_in_water_um2_per_um3": {"400 to 700 nm": 12, "700 to 1350 nm": 5.6}, "mean_interband_ε2_from_800_to_2500_nm": 35}, "structure": {"cell": {"a": 3.693, "c": 12.753}, "sites": [["Zr", "1a", 0, 0, 0], ["Ti", "1a", 0, 0, 0.3041], ["Ti", "1b", "1/3", "2/3", 0.4995], ["Ti", "1b", "1/3", "2/3", 0.7904], ["Sb", "1a", 0, 0, 0.6449], ["Sb", "1b", "1/3", "2/3", 0.1601], ["P", "1c", "2/3", "1/3", 0.4019], ["P", "1c", "2/3", "1/3", 0.8859]], "relaxed_in": "r²SCAN", "starting_structure": "a calculated one from the Open Quantum Materials Database"}, "ground_state": {"method": "r²SCAN", "program": "dft", "energy_above_hull_meV_per_atom": 9, "magnetic_order": "none"}, "notes_on_the_results": {"notes": ["The free electrons' plasma energy is 2.22 eV (2.3 across c and 2.0 along c). The plasmon is given for light polarised across c, where the crystal conducts best. That polarisation's ε₁ first rises through zero at 0.57 eV, but with an ε₂ of 48 that is too damped to count as a plasmon. The lowest zero that is sharp, or has little loss, is the plasmon at 18.47 eV.", "Up to 8 eV, the mean ε₂ of the transitions between bands has a local peak of 21 at 3.0 eV. For light polarised across c, the ε₂ of the transitions between bands is already over 1 at 0.3 eV, the lowest energy that is looked at, so no onset is given. A clear window, in which it stays under 1 just above the plasmon, is looked for only where the plasmon lies under 5 eV.", "At 633 nm, by axis, ε is 8.2 + 16i across c and −1.3 + 18i along c. Depending on the polarisation, it reflects 44% across c and 53% along c, a contrast of 9 points.", "The absorption of a small sphere of it in water has no strong, clear peak between 0.5 and 5 eV, but rises to 58 μm² per μm³ by 5 eV. The sphere's plasmon needs ε₁ near −3.5 and a small ε₂.", "From 3.10 eV to 3.91 eV, ε₁ is negative for one polarisation and positive for another, and that is the widest of several such stretches. But to count as hyperbolic it has to be larger in size than ε₂ in both, and no such range is 0.05 eV wide. Within that stretch it comes nearest at 3.52 eV, where ε is −2.4 + 15i across c and 2.4 + 13i along c."]}, "run_times": {"this_property": ["r²SCAN single point with independent-particle optics (8 atoms, 576 k-points, 111 bands, k·p interpolation between the k-points): 98 s on 4 vCPUs (AMD EPYC)."]}}